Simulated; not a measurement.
{"property": "XPS core-level shifts at a defect", "host": "β-Si₃N₄", "formula": "Si3N4", "space_group": "P6_3/m", "defect": "an interstitial O next to an interstitial O", "symbol": "O_i–O_i(-2)", "charge": -2, "series": ["Core-level shifts of O in β-Si₃N₄", "Core-level shifts of the host's atoms around an interstitial guest next to an interstitial O in β-Si₃N₄"], "method": "Every value is calculated by DFT, and not measured, in the plane-wave PAW program VASP 6.6.1. The cell has 168 sites, on a lattice from r²SCAN in our DFT code, with one mean-value k-point, a cutoff of 410 eV and the PAW files N, O and Si_GW. The start is the lowest state of this charge in an earlier search of many sites, shapes and spins, in r²SCAN and HSE06. Its relaxation is in the meta-GGA r²SCAN, as a closed shell. That state's bonds, charges and core levels are used to choose at most three atoms, within 5.5 Å of the defect. On that structure, r²SCAN, the screened hybrid HSE06 and the GGA PBEsol give each one's binding energy as the difference of two total energies (ΔSCF), without and with a whole core hole. Its electron leaves the cell, the valence electrons relax, and the atoms and the other core electrons are held. The hole has no spin, and there is no spin–orbit coupling. Such an energy holds a constant of the PAW file, so only its shift is given, from a reference in the same supercell. Our own code aligns each cell with the perfect one by its far atoms' core levels, and takes out the potential of a charged defect's images, as Kumagai and Oba's point charges (Phys. Rev. B 89, 195205) in the crystal's calculated static permittivity. Bader charges are from critic2, with the smooth valence density summed in the whole density's basins, so they can differ from all-electron ones. The warm-ups start from neutral atoms' density, which in a charged cell draws a harmless warning from VASP's mixer (BRMIX).", "definitions": "A positive shift is to a higher binding energy. It's that between two peaks of one sample, with one Fermi level, in the limit of few defects. A defect that moves the Fermi level also moves all the peaks together, which isn't counted. A charged defect's own potential is counted, with no screening by free carriers or by a nearby defect of the other sign. The initial-state part is from the Kohn–Sham core level in the ground state, and the screening part is the rest, which is negative where the electrons screen the hole better than at the reference. The final state is the one that an SCF with a closed shell reached, and there are no satellites, widths or intensities. Few atoms lie beside a dilute defect, so a shift doesn't show that its peak could be seen. A small v is a vacancy.", "lab_check": "This method missed its lab check, whose mark was a mean miss of 25%. On 36 shifts of a host's atom with one or two known bonds changed, r²SCAN's mean miss was 0.63 eV, or 56% of the measured shifts' mean size (59% in HSE06 and 52% in PBEsol). Of the 34 that were measured at 0.3 eV or more, it gave 33 the right sign and 1 almost no shift, but it gave the smaller shift of Si–H in silicon the wrong sign. All are lines of O, C, Si, Ge or As, so no metal's line was checked, and none was measured at a lone defect in a bulk crystal. They are of the same bond at a surface, at an interface or in a film, where its strain, screening and charge differ. Our shift was too large in 13 of the 14 where our defect was charged (mostly O–H), and too small in 15 of the 22 where it was neutral. On 6 shifts between two forms of a guest, mostly in heavily doped or implanted samples, r²SCAN's mean miss was 2.55 eV (89%), with every sign right. Most of that miss is from two shifts in SiO₂ between forms of opposite charge, which it made about 2.5 times too large.", "known_error": "In our tests in r²SCAN, a cell about twice as large moved 35 shifts at 16 charged defects by a mean 0.02 eV (1.5% of their mean size) and at most 0.08, and 12 shifts at 6 neutral ones by a mean 0.04 eV (6%) and at most 0.15, at a deep defect in silicon. A cutoff of 600 eV with harder PAW files for the light elements moved 20 shifts by a mean 0.01 eV (0.7%). Like atoms' core levels in the perfect cells differ by up to 0.04 eV, and mostly by under 0.01, so a shift of under 0.1 eV means little. Searching 61 defects again, with three times the random moves, found a lower state at 7 of their 183 stable charges (4%).", "lines": [{"line": "O 1s", "atom": "O2", "which": "the defect's own O", "neighbours_in_r²SCAN": "3 Si at 1.67 to 2.00 Å", "Bader_charge_in_r²SCAN_e": -1.64, "against": "the line of O_N(+1) in the same crystal", "shift_eV": {"r²SCAN": -4.47, "HSE06": -4.48, "PBEsol": -4.22}, "agreement_between_methods": "The three methods agree on the sign. They span 0.26 eV, or 6% of their mean size.", "parts_in_r²SCAN_eV": {"initial_state": -4.65, "screening": 0.18}, "alignment_and_images_included_in_r²SCAN_eV": -1.17, "reference_sites_in_r²SCAN": [{"neighbours": "3 Si at 1.80 Å", "Bader_charge_e": -1.69}]}, {"line": "O 1s", "atom": "O3", "which": "the defect's own O", "neighbours_in_r²SCAN": "2 Si at 1.61 to 1.76 Å", "Bader_charge_in_r²SCAN_e": -1.62, "against": "the line of O_N(+1) in the same crystal", "shift_eV": {"r²SCAN": -4.34, "HSE06": -4.36, "PBEsol": -4.17}, "agreement_between_methods": "The three methods agree on the sign. They span 0.19 eV, or 4% of their mean size.", "parts_in_r²SCAN_eV": {"initial_state": -4.46, "screening": 0.12}, "alignment_and_images_included_in_r²SCAN_eV": -1.16, "reference_sites_in_r²SCAN": [{"neighbours": "3 Si at 1.80 Å", "Bader_charge_e": -1.69}]}, {"line": "N 1s", "atom": "N1", "which": "part of the defect itself, on no site of N's own or sharing one", "neighbours_in_r²SCAN": "1 N at 1.45 Å and 2 Si at 1.67 to 1.90 Å", "Bader_charge_in_r²SCAN_e": -1.45, "against": "the mean line of N's sites in the perfect crystal", "shift_eV": {"r²SCAN": -1.33, "HSE06": -1.32, "PBEsol": -1.23}, "agreement_between_methods": "The three methods agree on the sign. They span 0.10 eV, or 8% of their mean size.", "parts_in_r²SCAN_eV": {"initial_state": -1.27, "screening": -0.06}, "alignment_and_images_included_in_r²SCAN_eV": -0.73, "reference_sites_in_r²SCAN": [{"share": 0.75, "neighbours": "3 Si at 1.73 to 1.74 Å", "Bader_charge_e": -2.31, "shift_from_the_mean_eV": 0.1}, {"share": 0.25, "neighbours": "3 Si at 1.73 Å", "Bader_charge_e": -2.31, "shift_from_the_mean_eV": -0.3}]}], "structure_in_r²SCAN": {"shape": "One N lies between the sites, with 1 N at 1.45 Å and 2 Si at 1.67 to 1.90 Å. One O lies between the sites, with 3 Si at 1.67 to 2.00 Å. One O lies between the sites, with 2 Si at 1.61 to 1.76 Å. A 3-fold site of N is empty, 1.40 Å from the N, 1.30 Å from the O and 1.50 Å from the O. Of the host's other atoms, these have drawn apart: Si–N from 1.73 to 2.56 Å. The empty site of N is of kind 1 of 2, which has 3 Si at 1.73 to 1.74 Å in the perfect crystal.", "largest_force_eV_per_Å": 0.03, "triplet_above_the_closed_shell_at_this_structure_and_k_point_eV": 4.86, "nearest_and_most_shifted_atoms": {"columns": "atom, x, y and z (Å from the defect's middle), Bader charge (e), and initial-state shift (eV; N 1s, O 1s and Si 2p) from its own site in the perfect crystal, or for one of the defect's own atoms from its reference", "rows": ["N1 -0.586 -1.189 -0.503 -1.45 -1.27", "O2 0.819 -0.110 1.024 -1.64 -4.65", "O3 -0.281 1.342 -0.504 -1.62 -4.46", "N4 -0.972 -2.382 -1.233 -1.60 +0.03", "Si5 -0.794 0.158 -1.465 +3.10 -1.96", "Si6 -0.705 -0.712 1.331 +3.11 -1.15", "Si7 1.391 1.092 -0.007 +3.13 -0.99", "Si8 1.313 0.853 2.703 +3.09 -1.06", "N9 -0.113 -0.066 3.011 -2.27 -2.21", "N10 1.555 2.061 1.444 -2.29 -1.69", "N11 2.854 -0.021 -0.127 -2.27 -1.28", "N12 1.751 2.010 -1.551 -2.28 -1.42", "N13 -0.955 -2.411 1.634 -2.31 -1.30", "Si14 0.454 -3.329 -1.417 +3.08 -0.88", "N15 1.896 -2.409 1.447 -2.30 -1.03", "N16 -2.486 0.251 -1.559 -2.33 -1.19", "Si17 -0.819 -0.563 4.415 +3.09 -1.50"]}, "references": {"O_N(+1)": "One O lies on a 3-fold site of N, with 3 Si at 1.80 Å. The site of N that holds O is of kind 2 of 2, which has 3 Si at 1.73 Å in the perfect crystal."}, "primitive_cell_Å": ["0.0000 0.0000 -2.9061", "3.8027 -6.5865 0.0000", "-7.6055 0.0000 0.0000"], "supercell_matrix": [[0, 2, 1], [0, 1, -1], [-4, -1, 0]], "nearest_image_Å": 13.2}, "run_times": ["r²SCAN relaxation in VASP, with core levels and a triplet's single point, 2 runs (168 to 170 atoms): 621 to 919 s each on 16 vCPUs (AMD EPYC).", "r²SCAN relaxation of the perfect cell in VASP, with core levels and Bader charges (168 atoms): 447 s on 16 vCPUs (AMD EPYC).", "r²SCAN single point in VASP, and its Bader charges in critic2, 3 runs (168 to 170 atoms): 265 to 297 s each on 16 vCPUs (AMD EPYC).", "r²SCAN single points without a core hole and with each, in VASP, from a semilocal warm-up, 3 runs (168 to 170 atoms): 317 to 740 s each on 16 vCPUs (AMD EPYC, Intel Xeon).", "HSE06 single point without a core hole, in VASP, from a semilocal warm-up, 3 runs (168 to 170 atoms): 684 to 881 s each on 16 vCPUs (AMD EPYC, Intel Xeon).", "HSE06 single point with a core hole, in VASP, from a semilocal warm-up, 6 runs (168 to 170 atoms): 587 to 1,102 s each on 16 vCPUs (AMD EPYC, Intel Xeon).", "PBEsol single points without a core hole and with each, in VASP, from a semilocal warm-up, 3 runs (168 to 170 atoms): 159 to 309 s each on 16 vCPUs (AMD EPYC, Intel Xeon).", "PBEsol single point without a core hole, in VASP, from a semilocal warm-up (168 atoms): 168 s on 16 vCPUs (AMD EPYC)."]}